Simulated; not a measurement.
{"formula": "Li4As2O7", "space_group": "P-1", "property": "relaxed structure and formation energy", "method": {"name": "r²SCAN", "program": "dft", "known_error": "On oxides and halides in our tests, it missed measured formation enthalpies by 0.07 eV per atom and volumes by 1% on average. Its competing phases and elements may have used one too. Put on one zero, their energies agreed within 0.13 meV per atom in nine of ten, but about one magnetic run in fifty ended in another state."}, "notes": ["A learned potential took the relaxation's first steps, and DFT finished it. No distortion of lower symmetry was looked for, except any that an order of spins or orbitals brings, so the crystal may be unstable against one.", "The hull is built from a list of measured and predicted phases of these elements, in the same method. Most of those were relaxed by a learned potential and then loosely by DFT, which in a few left the potential's cell as it was.", "A label such as Li1 counts that element's sites, in the structure's order.", "The formation energy is relative to bcc Li, black As (not its usual form) and O₂ molecules.", "The gap in r²SCAN is typically 20 to 30% too narrow, by our tests."], "structure": {"cell": {"a": 5.272, "b": 7.855, "c": 8.142, "alpha": 63.48, "beta": 89.63, "gamma": 89.53}, "sites": [["Li", "2i", 0.1827, 0.3669, 0.0193], ["Li", "2i", 0.1898, 0.5245, 0.5963], ["Li", "2i", 0.3113, 0.2375, 0.4552], ["Li", "2i", 0.3145, 0.8173, 0.7463], ["As", "2i", 0.1821, 0.945, 0.3235], ["As", "2i", 0.3193, 0.6512, 0.1756], ["O", "2i", 0.1303, 0.052, 0.6528], ["O", "2i", 0.1786, 0.4944, 0.3702], ["O", "2i", 0.1923, 0.6374, 0.9935], ["O", "2i", 0.2459, 0.8821, 0.1443], ["O", "2i", 0.3108, 0.1618, 0.2495], ["O", "2i", 0.3234, 0.7793, 0.5123], ["O", "2i", 0.3682, 0.3776, 0.814]], "relaxed_in": "r²SCAN", "before_relaxation": {"source": "a calculated one from the Materials Cloud three-dimensional crystals database, as copied in the data set Massive Atomic Diversity", "space_group": "P-1", "cell": {"a": 5.32, "b": 7.91, "c": 8.209, "alpha": 63.55, "beta": 89.53, "gamma": 89.4}, "sites": [["Li", "2i", 0.1833, 0.3663, 0.0198], ["Li", "2i", 0.1909, 0.5246, 0.5959], ["Li", "2i", 0.3103, 0.238, 0.4547], ["Li", "2i", 0.3144, 0.8159, 0.7471], ["As", "2i", 0.1826, 0.9455, 0.3254], ["As", "2i", 0.3183, 0.6506, 0.1761], ["O", "2i", 0.134, 0.0506, 0.6502], ["O", "2i", 0.1754, 0.4925, 0.3733], ["O", "2i", 0.1895, 0.6366, 0.9915], ["O", "2i", 0.2448, 0.8863, 0.1405], ["O", "2i", 0.3133, 0.1653, 0.2493], ["O", "2i", 0.3265, 0.7761, 0.5152], ["O", "2i", 0.3652, 0.3798, 0.8135]]}}, "values": {"formation_energy_eV_per_atom": -1.936, "energy_above_hull_meV_per_atom": 8, "cohesive_energy_eV_per_atom": 4.39, "band_gap_eV": 4.73, "gap_is_direct": false, "least_direct_gap_eV": 4.77, "density_g_per_cm3": 3.19, "volume_Å3_per_atom": 11.6, "magnetic_order": "none", "dimensions_of_bonding": 3, "is_polar": false, "nearest_neighbours_Å": {"As–O": 1.66, "Li–O": 1.88}, "neighbours": {"Li1 and Li4": "4 O at 1.90 to 2.06 Å [LiO₄, with angles of 93 to 128°]", "Li2 and Li3": "4 O at 1.88 to 2.01 Å [LiO₄ tetrahedron, angles 93 to 129°]", "As1 and As2": "4 O at 1.66 to 1.77 Å [AsO₄ tetrahedron, angles 104 to 113°]", "O1 and O7": "1 As at 1.66 Å and 2 Li at 1.88 to 1.91 Å", "O2, O3, O5 and O6": "1 As at 1.68 Å and 3 Li at 1.94 to 2.06 Å", "O4": "2 As at 1.76 and 1.77 Å (125° apart)"}, "shortest_distances_of_other_pairs_Å": {"Li–Li": 2.68}, "lowest_mixture_of_other_formulas": [{"formula": "Li3AsO4", "space_group": "Pmn2_1", "share_of_atoms": 0.615, "formation_energy_eV_per_atom": -2.087, "structure_is_from": "the Materials Project"}, {"formula": "LiAsO3", "space_group": "R-3", "share_of_atoms": 0.385, "formation_energy_eV_per_atom": -1.716, "structure_is_from": "the Materials Project"}], "energy_above_that_mixture_meV_per_atom": 8}, "notes_on_the_results": {"notes": ["Through its 4 O, each Li shares an edge with 1 Li, and corners with 5 Li (Li–O–Li 101 to 112°) and 4 As. Through its 4 O, each As shares corners with 8 Li and 1 As (As–O–As 125°).", "Another structure of this formula, one built by analogy with a form of Li₄P₂O₇, in space group P-1 too but with its atoms arranged differently, lies 8 meV per atom above the crystal.", "No moments survive from a start with parallel spins.", "The band gap is indirect, from the zone-boundary point k = (0, 0.5, 0.5) to Γ. The least direct gap lies at Γ. Here k is in the reciprocal axes of the conventional cell."]}, "run_times": {"relaxation_and_ground_state": ["The learned potential PET-MAD, first guess at the structure, which DFT may not use (26 atoms): 18 s on 4 vCPUs (AMD EPYC).", "r²SCAN single point, 2 runs (26 atoms): 11 s (36 k-points, spin-polarised) and 13 s (140 k-points) on 16 vCPUs (AMD EPYC).", "r²SCAN relaxation (26 atoms, 36 k-points, 4 steps): 7 s on 16 vCPUs (AMD EPYC).", "r²SCAN single point with band energies, 2 runs (26 atoms, 36 k-points): 11 s (bands at 29 k-points) and 19 s (bands at 140 k-points) on 16 vCPUs (AMD EPYC).", "Together these used 17 vCPU-minutes."]}}